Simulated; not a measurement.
{"formula": "TlPaOBr4", "space_group": "C2/m", "property": "electric field gradients and quadrupole couplings", "method": {"name": "r²SCAN+rVV10", "program": "our DFT code", "known_error": "In our tests on 74 crystals, 83 quadrupole couplings of various elements lay typically 10% from the measured ones, and within 25% four times in five, though small ones can be far off."}, "notes": ["The gradients are for atoms at rest. Vzz is the tensor's principal value of largest size. A coupling is the size of eQVzz/h, for the isotope's tabulated quadrupole moment Q (Stone, IAEA, INDC(NDS)-0833, 2021). A site's number counts its element's sites in the structure's order. The gradients are calculated with harder PAW data than usual, which can change the gradients at elements other than Pa by about a tenth.", "Spin–orbit coupling is left out, which can move the gradients at and beside Tl and Pa. In our tests it moved some heavy elements' by next to nothing, and Bi's in Bi₂Se₃ by over half.", "The remaining notes are on the crystal's structure and ground state.", "Few compounds of Pa have been made, so a missing competing phase is likelier than usual.", "Where empty 5f levels set the gap, that in r²SCAN+rVV10 can be far narrower than a hybrid functional's, and we haven't tested it against measurement.", "With spin–orbit coupling a gap in r²SCAN+rVV10 is usually too narrow, so it needn't be nearer the real one than the gap without."], "caution": "Some of these results are doubtful; see the notes after them.", "values": {"sites": {"Tl": {"Vzz_1e21_V_per_m2": -0.81, "asymmetry": 0.93}, "Pa": {"Vzz_1e21_V_per_m2": -40.8, "asymmetry": 0.38, "Vzz_axis": "along b (towards a neighbouring O)"}, "O": {"Vzz_1e21_V_per_m2": 1.1, "asymmetry": 0.19, "isotope": "17O", "quadrupole_coupling_size_MHz": 0.683, "highest_NQR_line_MHz": 0.203}, "Br1": {"Vzz_1e21_V_per_m2": 6.97, "asymmetry": 0.93, "isotope": "79Br", "quadrupole_coupling_size_MHz": 52.0, "highest_NQR_line_MHz": 29.6}, "Br2": {"Vzz_1e21_V_per_m2": 6.78, "asymmetry": 0.97, "isotope": "79Br", "quadrupole_coupling_size_MHz": 50.6, "highest_NQR_line_MHz": 29.0}}}, "structure": {"cell": {"a": 13.398, "b": 4.147, "c": 7.993, "beta": 107.53}, "sites": [["Tl", "2a", 0, 0, 0], ["Pa", "2d", 0, 0.5, 0.5], ["O", "2c", 0, 0, 0.5], ["Br", "4i", 0.3512, 0, 0.174], ["Br", "4i", 0.3531, 0, 0.6787]], "relaxed_in": "r²SCAN+rVV10", "starting_structure": "a calculated one, made by putting other elements into a structure from the Materials Project or the Crystallography Open Database and relaxing it with the learned potential PET-OMat"}, "ground_state": {"method": "r²SCAN+rVV10", "program": "our DFT code", "energy_above_hull_meV_per_atom": 0, "magnetic_order": "none"}, "repeats": [{"of": "a calculation of field gradients", "report": ["Electric field gradients at Pa, by VASP in r²SCAN+rVV10, for the crystal at rest. Vzz is the tensor's principal value of largest size, in 10²¹ V/m², and η its asymmetry. Every atom is held where it was in our DFT code's calculation of the field gradients.", "Pa: Vzz = −43.3 along b (towards a neighbouring O) and η = 0.35.", "Vzz at other sites: Tl +1.04, O +1.10, Br1 +7.06 (with η = 0.89, so of unsure sign), Br2 +6.87 (with η = 0.93, so of unsure sign).", "Spin–orbit coupling is left out, which can move the gradients at and beside Tl and Pa.", "In our tests in r²SCAN, gradients of over 10²¹ V/m² differed between the two codes by 2.5% in the median, and by 14% or more at one site in ten. At Pa, our DFT code's come from harder PAW data than its usual ones.", "The number of sites follows from the structure, which the repeat holds, so it isn't checked."]}], "notes_on_the_results": {"notes": ["Where the asymmetry is near 1, Vzz's sign and axis say little."]}, "run_times": {"this_property": ["Our DFT code, r²SCAN+rVV10 single point with electric field gradients (7 atoms, 200 k-points, 800 eV cutoff): 2.8 min on 4 vCPUs (Intel Xeon)."]}}